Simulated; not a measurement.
{"material": "amorphous Al₀.₆Y₀.₄O₁.₅ on GaAs", "family": "amorphous insulators on silicon, germanium and other cubic channels", "design": {"channel": "GaAs", "host": "Al", "guest": "Y", "share": 0.4, "nitrogen": 0}, "what": "one periodic stack of amorphous Al₀.₆Y₀.₄O₁.₅ and GaAs(001), with two interfaces", "formula": "Al35Ga48Y23As40O99", "method": "A stack is periodic, with two abrupt interfaces on GaAs(001), and has no native oxide, interlayer, hydrogen or fixed charge. Both of the channel's faces end in Ga. The insulator has just enough extra anions to take the electrons of the faces' cut bonds. The insulator was melted and quenched between the faces by the learned potential PET-MAD, with every mass set to 25 u, under restraints that keep the channel whole, its back bonds free of anions, the anions apart and the film unpolarised. Then r²SCAN relaxed it for up to about eight steps at one k-point, with the channel's inner planes held, and lined up the two sides by the potentials at their atoms. The insulator's edges are medians over 6 cells of the glass alone, which PET-MAD quenched and r²SCAN relaxed. They are from PBE0 with 1/ε∞ of exact exchange, in one snapshot of PET-MAD's zero-point and 300 K vibrations. The channel's edges are HSE06's at r²SCAN's lattice, with the valence edge raised as spin–orbit coupling raises r²SCAN's. The code is our DFT code, but for the channel's lattice and spin–orbit shift and the glass's ε∞, which are VASP's.", "check_against_measurements": {"summary": "This method failed its check, against internal photoemission from one group on 12 channels and photoemission from seven groups on silicon. Between channels, a change in the insulator's conduction edge over the channel's valence edge was 0.68 eV off (root mean square), where 0.5 was allowed and predicting no change gives 0.70. A change of insulator was 0.69 eV off for electrons, against 0.64, and 0.87 for holes, against 0.92. Without silica, both were about twice as far off as predicting no change. Against internal photoemission, the conduction edges of insulators other than silica lay 0.5 eV too low on silicon, on average, and 0.5 eV too high on germanium. Barriers for holes were 0.7 eV too high on average, and Al₂O₃'s and HfO₂'s on silicon 0.9 to 2.3 eV too high. Nine of the alloy channels weren't compared, SiGe among them. The channel's gap, which the barrier for electrons subtracts, is unchecked, as are the density, the permittivity and the bonds.", "properties": {}}, "caveats": ["The potential feels no long-range field, and it sets where the ions near the interface end up, and so the interface's dipole. Melting eight pairs again in r²SCAN moved their mean barriers by up to 0.7 eV, and the standard errors leave that out.", "A stack has a gap if r²SCAN gives it over 0.3 eV at its one k-point. The others are averaged in, and the mean is unsound if they are the majority.", "By our own rule, a cell is partly crystallised if its cations' strongest Bragg peak is over half a perfect crystal's. Glassy ones have 0.15 to 0.4 of it, and some lie between.", "The hybrid's gaps of these glasses can miss those of real films by about 2 eV either way. Silica's is 9.9 eV against a measured 8.9 (Afanas'ev and Stesmans, 2000)."], "against_photoemission": "This very pair wasn't compared. In the check's Al₂O₃ on GaAs, the insulator's conduction edge over the channel's valence edge is 0.12 eV below one group's measured value, and the barrier for holes is 1.19 eV above what follows from that group's gap of the insulator. This design may miss by another amount.", "this_stack": {"electron_barrier_ev": 1.997, "hole_barrier_ev": 3.407, "r2scan_gap_at_one_k_point_ev": 1.769}, "mean_of_all_stacks": {"electron_barrier_ev": 2.099, "hole_barrier_ev": 3.305, "percent_with_a_gap": 100.0}, "partly_crystallised": false, "strongest_bragg_peak_of_the_cations": 0.168, "mean_atom_of_the_channel_faces": {"bonds_to_insulator_anions": 2.062, "bonds_to_insulator_cations": 0.188, "bonds_along_the_face": 0.0, "share_with_under_four_bonds": 0.0}, "largest_force_left_ev_angstrom": 0.058, "quench_ps": 13.8, "structure_from_learned_potential": {"lattice_angstrom": [[11.336, 0.0, 0.0], [0.0, 11.336, 0.0], [0.0, 0.0, 31.766]], "sites_fractional": [["Ga", 0.9985, 0.9845, 0.449], ["Ga", 0.2822, 0.2859, 0.4486], ["Ga", 0.0032, 0.4948, 0.4313], ["Ga", 0.2747, 0.7999, 0.4495], ["Ga", 0.5038, 0.9853, 0.4556], ["Ga", 0.7739, 0.2894, 0.4479], ["Ga", 0.4959, 0.4952, 0.4487], ["Ga", 0.7828, 0.7905, 0.4502], ["As", 0.1432, 0.3746, 0.3955], ["As", 0.3859, 0.1279, 0.4085], ["As", 0.1341, 0.8871, 0.4003], ["As", 0.3742, 0.6357, 0.4077], ["As", 0.6308, 0.3866, 0.4022], ["As", 0.8814, 0.1325, 0.4067], ["As", 0.6315, 0.8794, 0.4044], ["As", 0.8812, 0.6448, 0.4006], ["Ga", 0.0047, 0.2498, 0.3572], ["Ga", 0.2602, 0.0145, 0.3576], ["Ga", 0.0079, 0.7565, 0.3555], ["Ga", 0.2578, 0.5098, 0.3558], ["Ga", 0.5033, 0.2515, 0.359], ["Ga", 0.7543, 0.0063, 0.3593], ["Ga", 0.5062, 0.7522, 0.3594], ["Ga", 0.7559, 0.5117, 0.3572], ["As", 0.125, 0.125, 0.3123], ["As", 0.375, 0.375, 0.3123], ["As", 0.125, 0.625, 0.3123], ["As", 0.375, 0.875, 0.3123], ["As", 0.625, 0.125, 0.3123], ["As", 0.875, 0.375, 0.3123], ["As", 0.625, 0.625, 0.3123], ["As", 0.875, 0.875, 0.3123], ["Ga", 0.0, 0.0, 0.2677], ["Ga", 0.25, 0.25, 0.2677], ["Ga", 0.0, 0.5, 0.2677], ["Ga", 0.25, 0.75, 0.2677], ["Ga", 0.5, 0.0, 0.2677], ["Ga", 0.75, 0.25, 0.2677], ["Ga", 0.5, 0.5, 0.2677], ["Ga", 0.75, 0.75, 0.2677], ["As", 0.125, 0.375, 0.223], ["As", 0.375, 0.125, 0.223], ["As", 0.125, 0.875, 0.223], ["As", 0.375, 0.625, 0.223], ["As", 0.625, 0.375, 0.223], ["As", 0.875, 0.125, 0.223], ["As", 0.625, 0.875, 0.223], ["As", 0.875, 0.625, 0.223], ["Ga", 0.0, 0.25, 0.1784], ["Ga", 0.25, 0.0, 0.1784], ["Ga", 0.0, 0.75, 0.1784], ["Ga", 0.25, 0.5, 0.1784], ["Ga", 0.5, 0.25, 0.1784], ["Ga", 0.75, 0.0, 0.1784], ["Ga", 0.5, 0.75, 0.1784], ["Ga", 0.75, 0.5, 0.1784], ["As", 0.125, 0.125, 0.1338], ["As", 0.375, 0.375, 0.1338], ["As", 0.125, 0.625, 0.1338], ["As", 0.375, 0.875, 0.1338], ["As", 0.625, 0.125, 0.1338], ["As", 0.875, 0.375, 0.1338], ["As", 0.625, 0.625, 0.1338], ["As", 0.875, 0.875, 0.1338], ["Ga", 0.0008, 0.0007, 0.0867], ["Ga", 0.2455, 0.2573, 0.0866], ["Ga", 0.9943, 0.5008, 0.0869], ["Ga", 0.2437, 0.7598, 0.09], ["Ga", 0.499, 0.9998, 0.0874], ["Ga", 0.7586, 0.2487, 0.088], ["Ga", 0.502, 0.4956, 0.0904], ["Ga", 0.7481, 0.7538, 0.0887], ["As", 0.1162, 0.3813, 0.0381], ["As", 0.3767, 0.1339, 0.0429], ["As", 0.1274, 0.8835, 0.0394], ["As", 0.3632, 0.6203, 0.0522], ["As", 0.6409, 0.3842, 0.0444], ["As", 0.8876, 0.1332, 0.0386], ["As", 0.623, 0.8718, 0.0409], ["As", 0.8712, 0.6336, 0.0427], ["Ga", 0.02, 0.2481, 0.9845], ["Ga", 0.232, 0.037, 0.9957], ["Ga", 0.0086, 0.7424, 0.9964], ["Ga", 0.2253, 0.5373, 0.0003], ["Ga", 0.5323, 0.2418, 0.0042], ["Ga", 0.7438, 0.0184, 0.0003], ["Ga", 0.4832, 0.7305, 0.0056], ["Ga", 0.7217, 0.5439, 0.9959], ["O", 0.3183, 0.4318, 0.5646], ["O", 0.6366, 0.2911, 0.8118], ["Y", 0.2931, 0.2024, 0.9134], ["Y", 0.7323, 0.9416, 0.8199], ["O", 0.7707, 0.574, 0.8515], ["O", 0.788, 0.1074, 0.8517], ["O", 0.7206, 0.4256, 0.7119], ["O", 0.8983, 0.372, 0.6483], ["Al", 0.1423, 0.9164, 0.5314], ["O", 0.3924, 0.3069, 0.7947], ["O", 0.586, 0.5712, 0.653], ["O", 0.3397, 0.5854, 0.7739], ["O", 0.1675, 0.2929, 0.4871], ["O", 0.5711, 0.5408, 0.7852], ["Y", 0.4817, 0.15, 0.8305], ["O", 0.542, 0.5279, 0.509], ["Al", 0.5941, 0.833, 0.7117], ["Y", 0.3734, 0.9322, 0.629], ["O", 0.0117, 0.1884, 0.7996], ["Al", 0.4684, 0.4999, 0.9486], ["O", 0.9979, 0.9974, 0.8988], ["O", 0.3158, 0.5145, 0.9519], ["Al", 0.6808, 0.5912, 0.5286], ["Al", 0.1425, 0.6467, 0.514], ["Y", 0.0006, 0.5414, 0.6268], ["O", 0.3235, 0.0894, 0.86], ["Y", 0.927, 0.696, 0.8317], ["O", 0.3684, 0.0253, 0.6868], ["Y", 0.8169, 0.0999, 0.5291], ["O", 0.5183, 0.9086, 0.5822], ["O", 0.7732, 0.9077, 0.5962], ["Y", 0.8899, 0.7481, 0.5507], ["O", 0.7406, 0.7607, 0.7927], ["O", 0.5489, 0.9116, 0.924], ["Y", 0.1718, 0.9426, 0.8724], ["Al", 0.2397, 0.9545, 0.7715], ["O", 0.9218, 0.8113, 0.9572], ["Al", 0.6235, 0.0445, 0.9287], ["O", 0.0326, 0.1573, 0.6569], ["O", 0.1914, 0.5526, 0.6242], ["Al", 0.012, 0.5969, 0.7478], ["O", 0.5637, 0.601, 0.9777], ["Al", 0.6326, 0.172, 0.683], ["O", 0.2652, 0.5467, 0.8579], ["O", 0.9529, 0.2929, 0.9342], ["O", 0.8931, 0.1391, 0.5923], ["O", 0.9529, 0.2252, 0.5168], ["O", 0.8834, 0.9004, 0.4797], ["O", 0.7742, 0.5603, 0.9421], ["Y", 0.9683, 0.9811, 0.6244], ["O", 0.5686, 0.1548, 0.8961], ["Al", 0.5702, 0.1687, 0.5179], ["O", 0.3985, 0.3821, 0.4757], ["O", 0.7711, 0.9983, 0.9412], ["O", 0.078, 0.5465, 0.4798], ["Y", 0.2069, 0.1989, 0.8074], ["O", 0.34, 0.828, 0.885], ["O", 0.5198, 0.1937, 0.7229], ["O", 0.7106, 0.3344, 0.8955], ["O", 0.7458, 0.7045, 0.497], ["Y", 0.951, 0.1086, 0.7387], ["Y", 0.7388, 0.4467, 0.7872], ["O", 0.2883, 0.6454, 0.5334], ["O", 0.3894, 0.6869, 0.6041], ["Y", 0.9707, 0.1707, 0.8752], ["Al", 0.9648, 0.2543, 0.6197], ["Y", 0.2395, 0.4673, 0.6867], ["O", 0.0639, 0.5441, 0.6994], ["O", 0.1492, 0.2295, 0.8734], ["Al", 0.2882, 0.5812, 0.5837], ["Al", 0.5968, 0.4336, 0.6783], ["O", 0.3565, 0.0645, 0.7726], ["O", 0.926, 0.5056, 0.7809], ["O", 0.3033, 0.0061, 0.9432], ["Al", 0.5387, 0.2083, 0.6035], ["O", 0.2735, 0.2911, 0.7209], ["Al", 0.1357, 0.5183, 0.8298], ["Al", 0.7385, 0.2514, 0.8496], ["O", 0.9269, 0.3093, 0.7401], ["O", 0.7805, 0.1834, 0.6958], ["O", 0.8689, 0.3369, 0.8353], ["Y", 0.9584, 0.4291, 0.5225], ["Al", 0.4596, 0.6638, 0.6524], ["Al", 0.4173, 0.3039, 0.7408], ["O", 0.8844, 0.6903, 0.6175], ["Y", 0.4282, 0.4737, 0.835], ["O", 0.5302, 0.5127, 0.8979], ["O", 0.5195, 0.8058, 0.6626], ["O", 0.7051, 0.2423, 0.498], ["O", 0.6152, 0.1167, 0.9799], ["Al", 0.3295, 0.1003, 0.5541], ["Al", 0.8608, 0.8429, 0.73], ["Y", 0.211, 0.6633, 0.9089], ["O", 0.1191, 0.6341, 0.7899], ["Al", 0.4363, 0.8463, 0.84], ["O", 0.1282, 0.3874, 0.8016], ["O", 0.1442, 0.0002, 0.8109], ["Al", 0.4007, 0.8872, 0.9322], ["Y", 0.7072, 0.7306, 0.6309], ["Y", 0.2239, 0.1552, 0.6743], ["Al", 0.1, 0.1838, 0.5145], ["Al", 0.4586, 0.5817, 0.7394], ["O", 0.1192, 0.6385, 0.9724], ["Al", 0.9801, 0.3455, 0.7914], ["O", 0.5986, 0.0718, 0.6431], ["O", 0.2403, 0.3216, 0.6395], ["O", 0.5876, 0.2989, 0.6484], ["O", 0.6262, 0.6873, 0.5678], ["O", 0.8445, 0.9672, 0.7637], ["Al", 0.6414, 0.9904, 0.598], ["Y", 0.8745, 0.4504, 0.8991], ["Al", 0.1229, 0.9095, 0.6995], ["O", 0.5402, 0.9595, 0.8297], ["Y", 0.6643, 0.6679, 0.8961], ["O", 0.0919, 0.7699, 0.8709], ["Al", 0.8364, 0.3303, 0.6969], ["O", 0.2757, 0.9515, 0.5579], ["Y", 0.461, 0.7703, 0.5417], ["O", 0.5348, 0.7217, 0.7442], ["O", 0.5306, 0.7198, 0.8414], ["O", 0.0989, 0.0348, 0.4964], ["Al", 0.4415, 0.4069, 0.5294], ["O", 0.3214, 0.8324, 0.8014], ["O", 0.1704, 0.9405, 0.6478], ["O", 0.8854, 0.4052, 0.4589], ["O", 0.3981, 0.1284, 0.6036], ["O", 0.156, 0.1652, 0.9701], ["O", 0.618, 0.0324, 0.4923], ["O", 0.0224, 0.543, 0.867], ["O", 0.0493, 0.3617, 0.5861], ["O", 0.3688, 0.6157, 0.6921], ["O", 0.2024, 0.8231, 0.7366], ["O", 0.6424, 0.123, 0.568], ["O", 0.9434, 0.7316, 0.7524], ["Al", 0.2501, 0.7127, 0.7752], ["O", 0.0184, 0.8949, 0.5637], ["O", 0.3759, 0.7698, 0.9655], ["O", 0.1972, 0.1885, 0.5604], ["Al", 0.5598, 0.3139, 0.9056], ["O", 0.1552, 0.7946, 0.4951], ["O", 0.4253, 0.3136, 0.8762], ["Al", 0.8836, 0.9043, 0.9171], ["O", 0.8105, 0.8261, 0.8746], ["O", 0.524, 0.3013, 0.5561], ["Al", 0.6055, 0.6933, 0.7938], ["O", 0.8085, 0.5226, 0.5461], ["O", 0.1441, 0.0429, 0.7294], ["O", 0.9663, 0.9123, 0.6929], ["O", 0.0396, 0.6207, 0.555], ["Al", 0.2072, 0.3312, 0.5866], ["O", 0.4061, 0.861, 0.4779], ["O", 0.5796, 0.9669, 0.7353], ["O", 0.7407, 0.8045, 0.6964], ["O", 0.4163, 0.137, 0.5115], ["O", 0.477, 0.4329, 0.7161], ["Al", 0.4552, 0.0505, 0.7304], ["O", 0.499, 0.3422, 0.9571]]}, "structure_after_r2scan": {"lattice_angstrom": [[11.336, 0.0, 0.0], [0.0, 11.336, 0.0], [0.0, 0.0, 31.766]], "sites_fractional": [["Ga", 0.9911, 0.9721, 0.448], ["Ga", 0.2626, 0.2795, 0.4462], ["Ga", 0.989, 0.4872, 0.4306], ["Ga", 0.2679, 0.7833, 0.45], ["Ga", 0.4848, 0.9783, 0.4628], ["Ga", 0.7661, 0.2734, 0.448], ["Ga", 0.4856, 0.4773, 0.4486], ["Ga", 0.7661, 0.7864, 0.4518], ["As", 0.1336, 0.374, 0.394], ["As", 0.377, 0.1216, 0.4094], ["As", 0.1311, 0.8778, 0.4007], ["As", 0.3713, 0.6253, 0.4079], ["As", 0.6254, 0.3768, 0.4024], ["As", 0.8778, 0.1231, 0.4061], ["As", 0.6183, 0.8796, 0.4059], ["As", 0.8712, 0.6422, 0.4017], ["Ga", 0.9987, 0.244, 0.3569], ["Ga", 0.2559, 0.0095, 0.358], ["Ga", 0.0027, 0.7509, 0.3561], ["Ga", 0.2552, 0.5067, 0.3556], ["Ga", 0.4969, 0.245, 0.3593], ["Ga", 0.7478, 0.9994, 0.3598], ["Ga", 0.5035, 0.7493, 0.3598], ["Ga", 0.7505, 0.5067, 0.3578], ["As", 0.125, 0.125, 0.3123], ["As", 0.375, 0.375, 0.3123], ["As", 0.125, 0.625, 0.3123], ["As", 0.375, 0.875, 0.3123], ["As", 0.625, 0.125, 0.3123], ["As", 0.875, 0.375, 0.3123], ["As", 0.625, 0.625, 0.3123], ["As", 0.875, 0.875, 0.3123], ["Ga", 0.0, 0.0, 0.2677], ["Ga", 0.25, 0.25, 0.2677], ["Ga", 0.0, 0.5, 0.2677], ["Ga", 0.25, 0.75, 0.2677], ["Ga", 0.5, 0.0, 0.2677], ["Ga", 0.75, 0.25, 0.2677], ["Ga", 0.5, 0.5, 0.2677], ["Ga", 0.75, 0.75, 0.2677], ["As", 0.125, 0.375, 0.223], ["As", 0.375, 0.125, 0.223], ["As", 0.125, 0.875, 0.223], ["As", 0.375, 0.625, 0.223], ["As", 0.625, 0.375, 0.223], ["As", 0.875, 0.125, 0.223], ["As", 0.625, 0.875, 0.223], ["As", 0.875, 0.625, 0.223], ["Ga", 0.0, 0.25, 0.1784], ["Ga", 0.25, 0.0, 0.1784], ["Ga", 0.0, 0.75, 0.1784], ["Ga", 0.25, 0.5, 0.1784], ["Ga", 0.5, 0.25, 0.1784], ["Ga", 0.75, 0.0, 0.1784], ["Ga", 0.5, 0.75, 0.1784], ["Ga", 0.75, 0.5, 0.1784], ["As", 0.125, 0.125, 0.1338], ["As", 0.375, 0.375, 0.1338], ["As", 0.125, 0.625, 0.1338], ["As", 0.375, 0.875, 0.1338], ["As", 0.625, 0.125, 0.1338], ["As", 0.875, 0.375, 0.1338], ["As", 0.625, 0.625, 0.1338], ["As", 0.875, 0.875, 0.1338], ["Ga", 0.0024, 0.9979, 0.0867], ["Ga", 0.246, 0.2545, 0.0868], ["Ga", 0.9954, 0.4976, 0.0871], ["Ga", 0.2439, 0.7584, 0.09], ["Ga", 0.5, 0.9965, 0.0873], ["Ga", 0.7594, 0.2464, 0.0884], ["Ga", 0.5037, 0.4933, 0.0908], ["Ga", 0.7488, 0.7512, 0.0884], ["As", 0.1125, 0.3713, 0.0386], ["As", 0.374, 0.127, 0.0429], ["As", 0.1251, 0.8758, 0.0391], ["As", 0.3607, 0.6138, 0.0535], ["As", 0.6382, 0.3767, 0.0448], ["As", 0.8853, 0.1272, 0.039], ["As", 0.6185, 0.8632, 0.0403], ["As", 0.8696, 0.6258, 0.0429], ["Ga", 0.0142, 0.2352, 0.984], ["Ga", 0.2308, 0.0268, 0.9959], ["Ga", 0.0085, 0.7294, 0.996], ["Ga", 0.2242, 0.5256, 0.0027], ["Ga", 0.5321, 0.229, 0.0053], ["Ga", 0.7437, 0.0072, 0.0015], ["Ga", 0.4783, 0.7183, 0.0047], ["Ga", 0.7183, 0.5332, 0.9965], ["O", 0.3086, 0.4065, 0.5651], ["O", 0.6297, 0.2509, 0.8087], ["Y", 0.2806, 0.1847, 0.9122], ["Y", 0.7236, 0.9182, 0.8202], ["O", 0.7557, 0.5579, 0.8526], ["O", 0.7817, 0.0809, 0.8536], ["O", 0.701, 0.3922, 0.7089], ["O", 0.8862, 0.3398, 0.6472], ["Al", 0.1287, 0.8905, 0.5313], ["O", 0.3815, 0.2828, 0.7958], ["O", 0.5659, 0.5406, 0.6524], ["O", 0.3324, 0.5627, 0.7767], ["O", 0.1504, 0.276, 0.4863], ["O", 0.5643, 0.5106, 0.7845], ["Y", 0.4706, 0.1249, 0.8301], ["O", 0.5342, 0.5033, 0.5084], ["Al", 0.5823, 0.8043, 0.7114], ["Y", 0.3596, 0.9014, 0.6281], ["O", 0.0014, 0.1659, 0.7975], ["Al", 0.467, 0.4835, 0.9496], ["O", 0.9954, 0.977, 0.8989], ["O", 0.3149, 0.4936, 0.9555], ["Al", 0.673, 0.5704, 0.5267], ["Al", 0.137, 0.6231, 0.5138], ["Y", 0.9928, 0.5084, 0.6282], ["O", 0.3108, 0.0707, 0.8596], ["Y", 0.9095, 0.668, 0.8305], ["O", 0.3544, 0.994, 0.6863], ["Y", 0.8082, 0.0711, 0.5257], ["O", 0.5083, 0.8785, 0.5814], ["O", 0.7607, 0.8752, 0.5993], ["Y", 0.8825, 0.7094, 0.5522], ["O", 0.7337, 0.7381, 0.7919], ["O", 0.5512, 0.8866, 0.9269], ["Y", 0.1652, 0.9162, 0.8715], ["Al", 0.2248, 0.9291, 0.7712], ["O", 0.9166, 0.7931, 0.9573], ["Al", 0.6225, 0.022, 0.9304], ["O", 0.0189, 0.1288, 0.6577], ["O", 0.1839, 0.5191, 0.6257], ["Al", 0.0013, 0.5695, 0.748], ["O", 0.5604, 0.5883, 0.9787], ["Al", 0.6159, 0.1389, 0.6828], ["O", 0.2522, 0.5184, 0.8603], ["O", 0.9434, 0.2745, 0.9338], ["O", 0.888, 0.1067, 0.5902], ["O", 0.9431, 0.2007, 0.5151], ["O", 0.8706, 0.8969, 0.4785], ["O", 0.7662, 0.5425, 0.9421], ["Y", 0.9544, 0.9495, 0.624], ["O", 0.5587, 0.1238, 0.8966], ["Al", 0.5673, 0.1469, 0.5186], ["O", 0.3848, 0.3654, 0.475], ["O", 0.7713, 0.9821, 0.9426], ["O", 0.0669, 0.5281, 0.4797], ["Y", 0.1948, 0.1776, 0.806], ["O", 0.3418, 0.8137, 0.8845], ["O", 0.5038, 0.1652, 0.7225], ["O", 0.6955, 0.3111, 0.8928], ["O", 0.7291, 0.6951, 0.4978], ["Y", 0.9376, 0.0816, 0.7379], ["Y", 0.7257, 0.4052, 0.7813], ["O", 0.2826, 0.6177, 0.5328], ["O", 0.3719, 0.6641, 0.605], ["Y", 0.9634, 0.15, 0.8755], ["Al", 0.9546, 0.2226, 0.6187], ["Y", 0.2299, 0.4355, 0.6878], ["O", 0.0529, 0.5123, 0.6999], ["O", 0.1387, 0.2156, 0.8719], ["Al", 0.2733, 0.5561, 0.5838], ["Al", 0.575, 0.4023, 0.6769], ["O", 0.3437, 0.0376, 0.7721], ["O", 0.9086, 0.4803, 0.7795], ["O", 0.3048, 0.9925, 0.9442], ["Al", 0.5254, 0.176, 0.6031], ["O", 0.2575, 0.2585, 0.723], ["Al", 0.1236, 0.4941, 0.8311], ["Al", 0.7295, 0.2233, 0.8484], ["O", 0.8957, 0.2828, 0.7415], ["O", 0.765, 0.1512, 0.6935], ["O", 0.8566, 0.3111, 0.8344], ["Y", 0.9569, 0.4021, 0.5205], ["Al", 0.4425, 0.6367, 0.6532], ["Al", 0.4025, 0.2743, 0.7417], ["O", 0.8705, 0.6516, 0.6177], ["Y", 0.4192, 0.4545, 0.837], ["O", 0.5112, 0.5137, 0.8981], ["O", 0.507, 0.7763, 0.6627], ["O", 0.6969, 0.2252, 0.498], ["O", 0.6148, 0.1038, 0.9802], ["Al", 0.3214, 0.0687, 0.5524], ["Al", 0.8471, 0.8147, 0.7307], ["Y", 0.2248, 0.6466, 0.9117], ["O", 0.1081, 0.6077, 0.7901], ["Al", 0.4291, 0.8221, 0.8376], ["O", 0.1138, 0.3666, 0.8003], ["O", 0.1316, 0.9769, 0.8109], ["Al", 0.3997, 0.8726, 0.9318], ["Y", 0.6937, 0.6997, 0.6314], ["Y", 0.21, 0.1233, 0.6749], ["Al", 0.0913, 0.1613, 0.5139], ["Al", 0.4467, 0.555, 0.7404], ["O", 0.1226, 0.628, 0.9738], ["Al", 0.9662, 0.322, 0.7907], ["O", 0.5823, 0.0412, 0.6424], ["O", 0.2332, 0.2889, 0.6402], ["O", 0.5686, 0.2675, 0.6477], ["O", 0.6157, 0.6538, 0.5687], ["O", 0.8326, 0.942, 0.7634], ["Al", 0.6307, 0.9608, 0.598], ["Y", 0.8579, 0.4298, 0.8975], ["Al", 0.1082, 0.8789, 0.6995], ["O", 0.5308, 0.9368, 0.8284], ["Y", 0.6526, 0.6536, 0.8976], ["O", 0.0981, 0.7409, 0.8745], ["Al", 0.8183, 0.2979, 0.6946], ["O", 0.2619, 0.9241, 0.5579], ["Y", 0.4529, 0.7392, 0.5415], ["O", 0.5271, 0.6927, 0.7446], ["O", 0.5228, 0.6969, 0.8393], ["O", 0.0915, 0.012, 0.4967], ["Al", 0.4301, 0.3841, 0.5287], ["O", 0.3082, 0.8083, 0.8017], ["O", 0.1562, 0.9106, 0.6479], ["O", 0.8777, 0.3897, 0.4578], ["O", 0.3868, 0.0968, 0.6018], ["O", 0.1498, 0.1513, 0.9697], ["O", 0.6214, 0.0123, 0.4927], ["O", 0.001, 0.5166, 0.8637], ["O", 0.0423, 0.3298, 0.5864], ["O", 0.3541, 0.5898, 0.6939], ["O", 0.1898, 0.7955, 0.737], ["O", 0.6341, 0.0964, 0.5687], ["O", 0.9342, 0.705, 0.752], ["Al", 0.2385, 0.6868, 0.7758], ["O", 0.0062, 0.8621, 0.5635], ["O", 0.3698, 0.7523, 0.9638], ["O", 0.1948, 0.1649, 0.5577], ["Al", 0.5524, 0.2779, 0.9074], ["O", 0.1467, 0.7707, 0.4948], ["O", 0.4217, 0.2926, 0.8779], ["Al", 0.8795, 0.8855, 0.917], ["O", 0.8058, 0.808, 0.8744], ["O", 0.5064, 0.2693, 0.554], ["Al", 0.6025, 0.6627, 0.7936], ["O", 0.8084, 0.5094, 0.5411], ["O", 0.1301, 0.0125, 0.7293], ["O", 0.9519, 0.8834, 0.693], ["O", 0.042, 0.5914, 0.5569], ["Al", 0.201, 0.3028, 0.5874], ["O", 0.3983, 0.8406, 0.4798], ["O", 0.5684, 0.9414, 0.7328], ["O", 0.7286, 0.7732, 0.6969], ["O", 0.4163, 0.0921, 0.5094], ["O", 0.4582, 0.4042, 0.7163], ["Al", 0.441, 0.0209, 0.7298], ["O", 0.5035, 0.3278, 0.9575]]}, "definitions": "The barrier for holes is the channel's valence edge less the insulator's, and that for electrons is the insulator's conduction edge less the channel's. By our own rule, the glass's valence edge passes over one filled level for every 20 anions, which in oxides usually puts it 0.2 to 0.7 eV under the highest, and with nitrogen can put it further. Its conduction edge passes over up to as many empty levels that are spread over fewer than ten atoms.", "run_times": ["r²SCAN and HSE06 on the channel's crystal in our DFT code (8 atoms): 46 s on 16 vCPUs (Intel Xeon).", "melt, quench and vibrations of the glass with PET-MAD, 6 runs (110 atoms): 780 to 2,327 s each on 4 vCPUs (AMD EPYC, Intel Xeon).", "r²SCAN relaxation of the glass in our DFT code, 6 runs (110 atoms): 88 to 298 s each on 16 vCPUs (AMD EPYC, Intel Xeon).", "levels of the glass in our DFT code, once with HSE06 and twice with dielectric-dependent PBE0, 6 runs (110 atoms): 151 to 569 s each on 16 vCPUs (AMD EPYC).", "melt and quench of the insulator on the channel with PET-MAD, 10 runs (245 atoms): 569 to 1,278 s each on 16 vCPUs (AMD EPYC, Intel Xeon).", "r²SCAN relaxation of the stack in our DFT code, 10 runs (245 atoms): 190 to 806 s each on 16 vCPUs (AMD EPYC, Intel Xeon)."]}